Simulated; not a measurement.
{"formula": "Sc(HPO4)(H2PO4)·H2O", "space_group": "P2_1/c", "property": "Bader charges", "method": {"name": "r²SCAN, with Bader's analysis of the density", "program": "our DFT code", "known_error": "In our tests on over 100 crystals, our DFT code's and VASP's mean charges of an element differed by 0.01 e in the median, and by about 0.3 e at most, in perchlorates, where our DFT code's match a calculation with all the electrons."}, "notes": ["Sites are numbered by element in the order of the structure's list, and are given only where an element's atoms differ by 0.05 e or more.", "A Bader charge is not an oxidation state: in a salt it's usually smaller, and in an alloy it also counts how the atoms share the space.", "Our own script averages the atoms' charges, and gives any maximum of the density on a bond between two like atoms of a non-metal or metalloid to those atoms.", "The remaining notes are on the crystal's structure and ground state.", "The gap in r²SCAN is typically 20 to 30% too narrow, by our tests."], "caution": "The crystal's structure or ground state is in some doubt; see the notes after the results.", "values": {"mean_charges_e": {"Sc": 2.22, "H": 0.65, "P": 3.89, "O": -1.47}, "charges_of_unlike_sites_e": {"H1": 0.63, "H2": 0.69, "H3": 0.64, "H4": 0.67, "H5": 0.63, "O1": -1.54, "O2": -1.53, "O3": -1.19, "O4": -1.53, "O5": -1.5, "O6": -1.43, "O7": -1.47, "O8": -1.54, "O9": -1.53}, "mean_basin_volumes_Å3": {"Sc": 8.4, "H": 1.9, "P": 2.8, "O": 16.8}}, "structure": {"cell": {"a": 5.343, "b": 8.965, "c": 14.812, "beta": 96.15}, "sites": [["Sc", "4e", 0.238, 0.0251, 0.3456], ["H", "4e", 0.1423, 0.4924, 0.3575], ["H", "4e", 0.2461, 0.1894, 0.9385], ["H", "4e", 0.2401, 0.7085, 0.0441], ["H", "4e", 0.3445, 0.1892, 0.177], ["H", "4e", 0.4205, 0.4992, 0.4016], ["P", "4e", 0.2254, 0.1634, 0.5627], ["P", "4e", 0.2827, 0.7574, 0.6914], ["O", "4e", 0.0432, 0.6169, 0.9269], ["O", "4e", 0.0881, 0.6251, 0.2082], ["O", "4e", 0.2538, 0.0363, 0.9104], ["O", "4e", 0.2372, 0.6122, 0.7396], ["O", "4e", 0.2444, 0.1978, 0.4588], ["O", "4e", 0.2598, 0.7106, 0.5879], ["O", "4e", 0.2923, 0.1833, 0.1096], ["O", "4e", 0.4176, 0.0455, 0.5918], ["O", "4e", 0.4482, 0.186, 0.2812]], "relaxed_in": "r²SCAN", "starting_structure": "a measured one from the Crystallography Open Database"}, "ground_state": {"method": "r²SCAN", "program": "our DFT code", "energy_above_hull_meV_per_atom": 14, "magnetic_order": "none"}, "notes_on_the_results": {"notes": ["The remaining notes are on the crystal's structure and ground state.", "The crystal's relaxation moved far from the starting structure."]}, "run_times": {"this_property": ["Our DFT code, r²SCAN single point with Bader charges (68 atoms, 60 k-points): 44 s on 16 vCPUs (AMD EPYC)."]}}